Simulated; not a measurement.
{"step": "SiH(CH3)3* → Si(CH3)3* + H*", "covered_by": "acac*, 4 in the cell, or 2.3 a nm²", "abbreviations": {"acac": "acetylacetonate, C5H7O2"}, "face": "Mo(110)", "about": "Part of a network of reactions for the thermal atomic layer deposition of Mo on itself. The slab was cut from the crystal at rev-vdW-DF2's lattice (a = 3.149 Å), and is 6.7 Å thick, with its lowest 50% of atoms held. In rev-vdW-DF2's tests of this slab with Cl, CO and an adatom, a finer k-mesh than the energies' moved an energy of adsorption by up to 0.03 eV (1.5%), a wider cell (where the site was the same) by 0.02 eV (0.8%), and more held layers by 0.02 eV (0.9%), where the percentages are of those energies' mean size. ", "method": "Plane-wave PAW DFT in our DFT code. rev-vdW-DF2 made the structures and vibrations, from starts that learned potentials proposed, and r²SCAN+rVV10, optB88-vdW and RPBE are single points on those structures. optB88-vdW is close kin to rev-vdW-DF2, so their agreement shows little. RPBE has no dispersion, so it binds large fragments too weakly, to the slab and to each other. A star marks what is adsorbed. Energies are electronic, with no zero-point energy unless they say so. PET-MAD ran with D3 dispersion. The slab is Mo100, with its lowest 50 atoms held, in a cell of 1.75 nm² by 27.5 Å, with a dipole correction. Its k-mesh is 2×2 shifted for structures and 3×3 for energies, which are extrapolated from a Gaussian smearing of 0.2 eV. Each energy had a search for lower electronic states. rev-vdW-DF2's also tested for a magnet, and the other methods have spin only where it found one. In a bond or a structure the slab's atoms are marked (s) and the layer's (l), and z is from the slab's highest atom under the layer alone. Atoms count as bonded within 1.22 times the sum of their covalent radii plus 0.1 Å, and hollows of different stacking aren't told apart. Wavenumbers are with the slab held still, so by the reduced mass the stretch of a bond to one of its atoms is too low, by up to about half where that atom is much the lighter. The layer is held still too, so the stretch of a heavy atom's bond to one of its light atoms can be several times too low. The layer's copies are spectators, and whatever the equation names is added to them. Every structure has that same count, which stay whole on the slab but are arranged anew, and its energy is taken against the layer alone, as its own search arranged it, which needn't be the lowest way. What is added can squeeze the spectators into the rest of a small cell, which can cost more than on a wide face at this coverage. Only a metal atom that is added, bare or in a complex, may bond to spectators, and not if one of its ligands is their like. Any other bond to one counts as another species, and so as another step. Whether such a layer would form, or last at a process's temperature, isn't tested here. Each reactant and product is at its lowest found, in a cell of its own with the whole layer. But SiH(CH3)3* was sought by landing the free molecule, so a lower form may lie behind a barrier. A path may pass through such a form, and the values still count from the given one.", "the_layer_alone_in_rev-vdW-DF2": {"copies_by_their_bonds": {"C to 1 Mo (×2); C to 2 Mo; O to 2 Mo (×2)": 3, "C to 2 Mo (×3); O to 2 Mo; O to 3 Mo": 1}}, "search": "The learned potential PET-MAD began 18 scans and 40 guesses with the bonds half made, tried tops in 80 further arrangements of the spectators, and refined the lowest. DFT tried 2 of its lowest paths, and a lower one may exist. Moves between sites, of the spectators too, are taken to be faster than the step.", "known_errors": ["Against 15 barriers of small molecules on Ru, Rh, Ir and NiAl, derived from measurements (three are those of functionals that match molecular beams, one of them RPBE), the mean absolute error was 0.41 eV (46% of the mean size) in rev-vdW-DF2, 0.50 (55%) in r²SCAN+rVV10, 0.35 (39%) in optB88-vdW and 0.16 (18%) in RPBE. On average rev-vdW-DF2 put the 7 from the gas 0.56 eV (77%) too low, the 5 splittings on the surface 0.29 eV (31%) too low and the 3 recombinations 0.28 eV (22%) too high. In rev-vdW-DF2, 29 differences between them of over 0.2 eV (0.87 on average) were 58% off, and 86% had the right sign. So rev-vdW-DF2 missed our pass mark (0.2 eV and 25%, with differences under 50% off and 85% right in sign). RPBE met it. Trends between faces are barely tested. No measured case had a halogen, a precursor or a large ligand, or was on Mo or a silicide.", "That check is of clean faces. Among spectators only two values were checked, water's binding among O on Ru and CO's barrier to burning among O on Rh (with 0.44 of a layer, against the measured 0.5), and the mean absolute error was 0.18 eV (20% of the mean size) in rev-vdW-DF2, 0.33 (37%) in r²SCAN+rVV10, 0.18 (21%) in optB88-vdW and 0.27 (30%) in RPBE. These are too few for a pass.", "A lower arrangement may exist. A fragment that is no step's reactant has seldom had such a start.", "Of 161 random states and tops on covered faces, a search twice as long from another seed found one lower by over 0.1 eV for 29 (18%), by 1.12 eV at most, and only a higher one for 25. It found one for 1 of the 2 that had none.", "In 14 random cases with no spin in the narrower cells, VASP's r²SCAN+rVV10 gave the saddles' heights over their two ends within 0.008 eV of this program's on average (1.0% of their mean size), and 0.04 eV at worst."], "outcome": "The top is a saddle that was converged on DFT's forces, with a negative curvature along its mode. DFT relaxations from its two sides gave the structures before and after it. Those could stop at 0.05 eV/Å, so either may be a shelf and no true minimum.", "top_above_the_reactants_eV": {"covered": {"rev-vdW-DF2": 0.55, "r²SCAN+rVV10": 0.43, "optB88-vdW": 0.65, "RPBE": 1.51, "range": "1.08 eV, 138% of their mean size (0.22 eV without RPBE)"}}, "top_above_the_free_molecule_eV": {"covered": {"rev-vdW-DF2": 0.11, "r²SCAN+rVV10": -0.04, "optB88-vdW": 0.06, "RPBE": 1.82, "range": "1.86 eV, 367% of their mean size (0.15 eV without RPBE)", "signs": "differ"}}, "rates": {"about": "By transition-state theory, at kT/h over the highest in free energy of the top and the two sides, with no tunnelling, diffusion or count of equivalent paths. Where two fragments meet, a constant is per site, and is to be multiplied by both coverages. The adsorbate's atoms vibrate harmonically on a rigid slab, with imaginary modes and those under 50 cm⁻¹ raised to that, which understates the entropy of what is loosely bound. They leave out the layer's own vibrations and the entropy of its arrangements. The products apart have no energy here, so no rise to them is counted.", "°C": [200, 300, 400], "forward": {"rev-vdW-DF2_zero_point_change_to_the_top_eV": -0.04, "rev-vdW-DF2_prefactor_over_the_top_at_300_°C_per_s": "3.3e+10", "log10_rate_constant_per_s": {"rev-vdW-DF2": [5.1, 6.0, 6.7], "r²SCAN+rVV10": [6.3, 7.0, 7.6], "optB88-vdW": [3.9, 5.1, 5.9], "RPBE": [-5.2, -2.5, -0.6], "range": [11.5, 9.5, 8.2], "range_without_RPBE": [2.4, 1.9, 1.7]}}, "from_the_gas": {"about": "Of an ideal gas that is trapped at every collision, and then either leaves or takes this step, on 15 sites a nm². It assumes a free way to where the path begins, which may be a ready hole in the layer, so the real chance may be orders of magnitude lower.", "collisions_per_site_and_s_at_10_Pa": [9400.0, 8500.0, 7900.0], "log10_chance_per_collision_if_the_way_in_is_free": {"rev-vdW-DF2": [-6.6, -6.3, -6.0], "r²SCAN+rVV10": [-5.0, -5.0, -4.9], "optB88-vdW": [-6.1, -5.8, -5.6], "RPBE": [-24.8, -21.3, -18.8], "range": [19.8, 16.3, 13.9], "range_without_RPBE": [1.6, 1.3, 1.1]}}}, "in_rev-vdW-DF2": {"apart": {"SiH(CH3)3*": "it lies clear of the slab", "H*": "H to 3 Mo"}, "along_the_path": {"before": {"eV_against_the_top_on_the_structures_mesh": -0.52, "parting_Si5–H6_Å": 1.51, "bonded": "it lies clear of the slab"}, "top": {"eV_against_the_top_on_the_structures_mesh": 0.0, "parting_Si5–H6_Å": 1.85, "bonded": "Si to 1 Mo; H to 1 Mo"}, "after": {"eV_against_the_top_on_the_structures_mesh": -0.28, "parting_Si5–H6_Å": 2.88, "bonded": "Si to 1 Mo; H to 3 Mo"}}, "at_the_top": {"bonds_to_the_slab_Å": {"Si5–Mo(s)": [2.98], "H6–Mo(s)": [1.88]}, "own_bonds_Å": {"C1–Si5": 1.91, "Si5–H6": 1.85, "Si5–C7": 1.92, "Si5–C11": 1.89}, "bader_charge_e": -0.26, "bader_charges_e": {"C1": -0.7, "Si5": 2.2, "C7": -0.66, "C11": -0.68}, "work_function_eV": {"the_layer_alone": 3.74, "with_it": 3.69}, "wavenumbers_cm-1": "478i 90 96 126 141 191 203 237 238 258 282 307 372 476 611 645 667 712 740 754 827 830 839 1222 1231 1245 1387 1406 1413 1417 1423 1440 1449 2904 2935 2944 3001 3003 3012 3055 3059 3078", "to_the_nearest_spectators_Å": ["H4–H(l) 1.99", "H4–O(l) 2.07", "H13–O(l) 2.37"], "structure_Å": "C1 0.00 0.00 3.80; H2 -0.54 -0.23 4.73; H3 0.89 0.58 4.08; H4 -0.64 0.64 3.19; Si5 0.55 -1.66 3.04; H6 -0.62 -2.00 1.64; C7 -0.25 -2.83 4.33; H8 0.08 -3.87 4.35; H9 -1.35 -2.80 4.30; H10 0.06 -2.37 5.29; C11 2.38 -1.73 3.49; H12 2.93 -0.91 3.00; H13 2.87 -2.67 3.22; H14 2.46 -1.59 4.59; Mo(s) 0.43 -2.04 0.08; H(l) -2.36 -0.37 3.29; O(l) -0.87 1.91 1.56; O(l) 4.34 -3.02 1.39"}}, "notes": ["Some of the clean face's values are from a cell of another width.", "The clean face's top is no saddle.", "In RPBE the reactant lies above the free molecule at this structure, so barriers and rates from that state mean little there."], "doubts": ["Some of these results are doubtful; see the notes after them."], "notes_on_the_results": {"doubts": ["In rev-vdW-DF2 2 of 5 starts of SiH(CH3)3* on the clean face didn't stay as they were. The lowest of those became Si(CH3)3* + H*, 1.54 eV below the given state, which may be short-lived.", "On PET-MAD 35 of 112 starts of SiH(CH3)3* on the clean face broke up, so it may split as it lands. Its state is only the lowest that stayed whole."]}, "run_times": ["a search for a fragment's layers with the learned potential PET-MAD (212 atoms): 4,289 s on 16 vCPUs (AMD EPYC).", "anneals by molecular dynamics, and relaxations with a learned potential, and not DFT (156 atoms): 136 s on one shared H100.", "relaxations with a learned potential, and not DFT (156 atoms): 3 s on one shared H100.", "rev-vdW-DF2 relaxation of a slab in our DFT code, 4 runs (156 atoms): 498 to 811 s each on 16 vCPUs (AMD EPYC).", "a run of our DFT code that needed more memory, 2 runs (156 to 170 atoms): 304 to 361 s each on 16 vCPUs (AMD EPYC, Intel Xeon).", "rev-vdW-DF2 single point on a slab in our DFT code, with a search for lower electronic states, 2 runs (156 to 170 atoms): 385 to 485 s each on 32 vCPUs (AMD EPYC).", "a search for a fragment's poses with the learned potential PET-MAD (114 atoms): 666 s on 16 vCPUs (AMD EPYC).", "a search for a step's saddles with the learned potential PET-MAD, 2 runs (114 to 170 atoms): 3,266 to 4,419 s each on 16 vCPUs (AMD EPYC).", "a search for a fragment's poses among spectators with the learned potential PET-MAD (170 atoms): 925 s on 16 vCPUs (AMD EPYC).", "rev-vdW-DF2 search for a saddle and its ends in our DFT code, with the learned potential PET-MAD choosing the steps (170 atoms): 8,485 s on 16 vCPUs (Intel Xeon).", "r²SCAN+rVV10 single point on a slab in our DFT code, with a search for lower electronic states, 2 runs (156 to 170 atoms): 378 to 510 s each on 16 vCPUs (AMD EPYC).", "optB88-vdW single point on a slab in our DFT code, with a search for lower electronic states, 2 runs (156 to 170 atoms): 144 to 504 s each on 16 vCPUs (AMD EPYC, Intel Xeon).", "RPBE single point on a slab in our DFT code, with a search for lower electronic states, 2 runs (156 to 170 atoms): 172 to 350 s each on 16 vCPUs (AMD EPYC, Intel Xeon).", "rev-vdW-DF2 single point on a slab in our DFT code, with a search for lower electronic states (156 atoms): 88 s on 16 vCPUs (AMD EPYC).", "rev-vdW-DF2 force constants of an adsorbate by finite differences in our DFT code, 3 runs (170 atoms): 1,518 to 1,831 s each on 16 vCPUs (AMD EPYC, Intel Xeon)."]}